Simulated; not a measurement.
{"formula": "LiTi2(AsO4)3", "space_group": "R-3c", "property": "refractive index and optical absorption", "method": {"name": "r²SCAN by independent particles, moved to HSE06's gap, without excitons, local fields, phonons or spin–orbit coupling", "program": "dft", "known_error": "In our tests on 54 crystals with direct gaps over 1.2 eV, it missed the refractive index measured below the gap by 3% on average, while Abbe numbers were about a quarter too high, and absorption near the edge was often only half the measured."}, "notes": ["The onsets share the error of HSE06's gap. In our tests on 35 oxides of early transition metals to which it gave over 4 eV, HSE06's gap was always wider than the measured one, mostly an edge of absorption, by 1.0 eV on average.", "The remaining notes are on the crystal's structure and ground state.", "The gap in r²SCAN is typically 20 to 30% too narrow, by our tests."], "values": {"refractive_index_at_long_wavelengths": 1.86, "electronic_permittivity": 3.45, "refractive_index_at_589_nm": 1.9, "refractive_index_at_589_nm_by_polarisation": {"across c": 1.91, "along c": 1.89}, "birefringence_at_long_wavelengths": 0.01, "birefringence_at_589_nm": 0.014, "abbe_number": 26, "onset_of_direct_absorption_at_1_per_μm_eV": 4.78, "onset_above_band_gap_eV": 0.5, "onset_of_direct_absorption_at_10_per_μm_eV": 5.0, "direct_absorption_at_589_nm_per_μm": 0, "efficiency_of_an_ideal_solar_cell_0.5_μm_thick_by_direct_absorption_percent": 0.0}, "structure": {"cell": {"a": 8.893, "c": 21.11}, "sites": [["Li", "6b", 0, 0, 0], ["Ti", "12c", 0, 0, 0.1388], ["As", "18e", 0.2918, 0, 0.25], ["O", "36f", 0.0004, 0.1821, 0.3147], ["O", "36f", 0.0213, 0.1779, 0.9236]], "relaxed_in": "r²SCAN", "starting_structure": "a guess, made by putting other elements into another crystal's structure, and relaxing or resizing it with learned potentials"}, "ground_state": {"method": "r²SCAN", "program": "dft", "energy_above_hull_meV_per_atom": 0, "magnetic_order": "none"}, "notes_on_the_results": {"notes": ["Every transition is moved up by 1.33 eV, which makes the least direct gap 4.28 eV, as in HSE06. That is also its band gap.", "The transition across r²SCAN's least direct gap, at Γ, is forbidden or nearly so: its Kane energy 2|p|²/m is under 0.01 eV. The first transition at that point whose mean Kane energy is 1 eV or more lies 0.73 eV higher.", "Direct absorption that is under 1 per μm, but can still matter in a thick piece, begins at the least direct gap of 4.28 eV.", "Some polarisation reaches 1 per μm at 4.75 eV, and at 4.89 eV all of them do, a spread of 0.14 eV. By axis, it is first reached at 4.75 eV across c and 4.89 eV along c.", "Up to 11 eV, the mean ε₂, smoothed by 0.1 eV, has peaks of 5.2 at 5.9 eV and 3.6 at 7.9 eV."]}, "run_times": {"this_property": ["HSE06 single point with band energies (36 atoms, 3×3×3 k-mesh, bands at 3 k-points): 64 s on 16 vCPUs (Intel Xeon).", "r²SCAN single point with independent-particle optics (36 atoms, 50 k-points, 269 bands, k·p interpolation between the k-points): 2.6 min on 4 vCPUs (Intel Xeon).", "r²SCAN single point with independent-particle optics (36 atoms, 50 k-points, 1 k-point for the optics, 76 empty bands): 55 s on 4 vCPUs (Intel Xeon).", "Together these used 31 vCPU-minutes."]}}